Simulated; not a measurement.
{"formula": "ZnNiFe4O8", "space_group": "R3m", "property": "magnetic ground state among collinear orders", "method": {"name": "r²SCAN+U (U = 2.4 eV on Ni and 2.5 eV on Fe)", "program": "dft", "known_error": "On oxides and halides with a U in our tests, it told rightly whether a magnet has a net moment or is an antiferromagnet in 158 of 184, missed measured ordered moments by 0.3 μB on average, and gave an order to 10 of 11 that really have none. Its competing phases and elements may have used any of our builds. Put on one zero, their energies agreed within 0.13 meV per atom in nine of ten, but about one magnetic run in fifty ended in another state."}, "notes": ["The moments are spins alone, and a site's is that within a sphere whose radius is about 0.4 of its atom's shortest bond.", "A label such as Fe2 counts that element's sites, in the structure's order.", "In our tests on oxides, the gap in r²SCAN with a U missed measured ones by 0.5 eV on average, and was about as often too wide as too narrow.", "With a U, an order of the d orbitals can distort a crystal far more than it really does."], "caution": "Some of these results are doubtful; see the notes after them.", "values": {"magnetic_order": "ferrimagnetic", "kind_of_order_is_decided_in_this_method": true, "net_moment_μB_per_formula_unit": 18.0, "magnetisation_T": 1.39, "site_moments_μB": {"Zn": 0.03, "Ni": -1.62, "Fe2": 4.01, "Fe1": 4.02, "O4": 0.26, "O1": 0.28, "O3": 0.3, "O2": 0.3}, "list_of_orders": [{"order": "the ground state's order (spins opposed in none of the Fe2–Fe2 pairs at 2.98 Å, none of the Fe1–Fe2 pairs at 3.00 Å, all of the Fe1–Ni pairs at 3.49 Å and all of the Fe2–Ni pairs at 3.50 Å)", "energy_meV_per_magnetic_atom": -35}, {"order": "spins opposed in none of the Fe2–Fe2 pairs at 2.98 Å, half of the Fe1–Fe2 pairs at 3.00 Å, all of the Fe1–Ni pairs at 3.49 Å and none of the Fe2–Ni pairs at 3.50 Å", "energy_meV_per_magnetic_atom": -33}, {"order": "spins opposed in 1/3 of the Fe2–Fe2 pairs at 2.98 Å, 1/3 of the Fe1–Fe2 pairs at 3.00 Å, 2/3 of the Fe1–Ni pairs at 3.49 Å and 2/3 of the Fe2–Ni pairs at 3.50 Å", "energy_meV_per_magnetic_atom": -30}, {"order": "parallel spins", "energy_meV_per_magnetic_atom": 0}]}, "measured": ["Measured on Ni0.5Zn0.5Fe2O4 (alloy, spinel, Fd-3m): saturation magnetisation 0.4946 T (ceramic, at 10 kOe, 1.11% porosity, vibrating sample magnetometer).", "Measured on Zn0.5Ni0.5Fe2O4 (alloy, spinel, Fd-3m): saturation moment per atom 0.714 μB (low temperature)."], "structure": {"cell": {"a": 5.955, "c": 14.742}, "sites": [["Zn", "3a", 0, 0, 0], ["Ni", "3a", 0, 0, 0.2526], ["Fe", "3a", 0, 0, 0.6242], ["Fe", "9b", 0.167, 0.833, 0.4586], ["O", "3a", 0, 0, 0.3871], ["O", "3a", 0, 0, 0.8654], ["O", "9b", 0.1532, 0.8468, 0.7109], ["O", "9b", 0.1782, 0.8218, 0.2043]], "relaxed_in": "r²SCAN+U (U = 2.4 eV on Ni and 2.5 eV on Fe)", "starting_structure": "a calculated one from the Materials Project"}, "ground_state": {"method": "r²SCAN+U", "program": "dft", "energy_above_hull_meV_per_atom": 61}, "notes_on_the_results": {"notes": ["By their coarse meshes of k-points, the list's energies can be several meV off.", "The crystal's structure is within 0.1 Å of space group F-43m.", "The crystal's relaxation began in space group F-43m with 14 atoms in the primitive cell, and didn't keep that symmetry.", "Another structure of this formula, one from the Materials Project in space group R3m, lies 54 meV per atom below the crystal.", "Spins are parallel out to 3.01 Å, and opposed in all of the Fe1–Ni pairs at 3.48 Å and in all of the Fe2–Ni pairs at 3.49 Å.", "This is the lowest state found from 15 collinear starts. The list's distances and energies, per Ni or Fe atom, are from rougher runs with fewer k-points, on the structure relaxed from parallel spins. With the two compared states relaxed and with the full k-points, this state lies 35 meV per Ni or Fe atom below parallel spins. In rougher runs, whose k-points may differ, another magnetic order lies only 1.6 meV per Ni or Fe atom above the one that is given, and has a gap in r²SCAN+U that is about 0.4 eV wider. The list leaves out further states, from −27 up.", "The electrons with a U may settle in several states, and this is the lowest that a search found in this cell. The orbitals with a U have less symmetry than the starting structure, and the atoms were free to follow. A run that starts from free atoms' orbitals, with high parallel spins, ends instead in a metal. That lies 76 meV per atom above the lowest state that a search of the orbitals finds, with both on a starting guess that a learned potential had relaxed and DFT hadn't."]}}